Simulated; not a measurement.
{"material": "amorphous Mg₀.₆Ti₀.₄O₁.₄ on 4H-SiC", "family": "amorphous insulators on GaN and silicon carbide", "design": {"channel": "4H-SiC", "host": "Mg", "guest": "Ti", "share": 0.4, "nitrogen": 0}, "what": "one periodic stack of amorphous Mg₀.₆Ti₀.₄O₁.₄ and 4H-SiC(0001), with two interfaces", "formula": "Mg27Ti18C120H24O75Si120", "method": "Quenched from the melt with the learned potential PET-MAD, and partly relaxed in r²SCAN with the channel's inner planes held. The barriers use this stack's line-up, HSE06 edges for the channel, and dielectric-dependent PBE0 edges for the vibrating glass. The channel is two mirrored halves, whose backs are capped with hydrogen and face each other across a gap.", "check_against_measurements": {"summary": "Barriers for holes were compared with 18 photoemission values from three groups, mostly of simple oxides on GaN. A change of insulator within one group's values was 0.63 eV off, against 1.03 eV for predicting no change, but among the metal oxides alone it was hardly better than predicting no change. Barriers for electrons failed the same check (1.6 eV off, no better than no change), and oxynitrides, the interface's own dipole and the other properties are unchecked.", "properties": {"barrier for holes": {"bar": "missed, with an error in a change of 0.63 eV, where 0.5 was allowed and predicting no change gives 1.03", "least_change_taken_as_resolved": "0.65 eV"}}, "failed": {"barrier for electrons": "an error in a change of 1.63 eV, against a bar of 0.50 and 1.60 for predicting no change"}}, "known_limit": "Against 12 measured cases on GaN and SiC, ten of this method's conduction edges were within about 0.8 eV, as often high as low. MgO's was about 3 eV too low, and that of an oxide of Al and Ti 1.5 eV too high. So a change in the barrier for electrons between insulators was no better than predicting none.", "caveats": ["By our own rule, a cell is partly crystallised if its cations' strongest Bragg peak is over half a perfect crystal's. Glassy ones have 0.15 to 0.4 of it, and some lie between.", "The hybrid's gaps of these glasses can miss those of real films by about 2 eV either way. Silica's is 9.9 eV against a measured 8.9 (Afanas'ev and Stesmans, 2000), and MgO's barriers on GaN are 2.3 eV for holes and 0.1 for electrons, against a measured 1.2 and 2.8 (Supardan and colleagues, 2019)."], "why_null": "On GaN, this method put the conduction edge about 3 eV too low for MgO, and 1.5 eV too high for an oxide of Al and Ti, so it gives no barrier for electrons for insulators like those.", "quench_ps": 14.1, "partly_crystallised": false, "strongest_bragg_peak_of_the_cations": 0.393, "barriers_ev": {"electrons": null, "holes": 2.623}, "r2scan_gap_at_one_k_point_ev": 1.287, "largest_force_left_ev_angstrom": 0.104, "structure_from_learned_potential": {"lattice_angstrom": [[9.228, 5.328, 0.0], [-9.228, 5.328, 0.0], [0.0, 0.0, 45.156]], "sites_fractional": [["Si", 0.9982, 0.5013, 0.6059], ["Si", 0.1644, 0.8358, 0.606], ["Si", 0.9982, 0.0026, 0.6068], ["Si", 0.165, 0.3345, 0.6068], ["Si", 0.3309, 0.668, 0.6069], ["Si", 0.3284, 0.1653, 0.6067], ["Si", 0.5, 0.503, 0.6067], ["Si", 0.662, 0.8328, 0.6082], ["Si", 0.4982, 0.0026, 0.6078], ["Si", 0.6674, 0.3342, 0.606], ["Si", 0.829, 0.6669, 0.6063], ["Si", 0.8307, 0.171, 0.6068], ["C", 0.1649, 0.6682, 0.5931], ["C", 0.331, 0.0013, 0.5925], ["C", 0.1643, 0.1677, 0.5927], ["C", 0.3323, 0.5012, 0.5932], ["C", 0.4974, 0.8342, 0.5936], ["C", 0.4981, 0.3335, 0.5938], ["C", 0.6641, 0.6682, 0.5924], ["C", 0.8302, 0.0016, 0.5941], ["C", 0.6655, 0.1682, 0.5924], ["C", 0.8324, 0.5018, 0.5925], ["C", 0.9965, 0.8347, 0.593], ["C", 0.9994, 0.3352, 0.5926], ["Si", 0.1666, 0.667, 0.5511], ["Si", 0.3331, 0.0004, 0.5511], ["Si", 0.1662, 0.1667, 0.551], ["Si", 0.3334, 0.5003, 0.5513], ["Si", 0.4997, 0.8334, 0.5516], ["Si", 0.4995, 0.3331, 0.5514], ["Si", 0.666, 0.667, 0.5511], ["Si", 0.8325, 0.0001, 0.5516], ["Si", 0.6665, 0.1668, 0.551], ["Si", 0.8332, 0.5002, 0.5509], ["Si", 0.9993, 0.8337, 0.5511], ["Si", 0.9998, 0.3335, 0.551], ["C", 0.1667, 0.5, 0.5373], ["C", 0.3333, 0.8333, 0.5373], ["C", 0.1667, 1.0, 0.5373], ["C", 0.3333, 0.3333, 0.5373], ["C", 0.5, 0.6667, 0.5373], ["C", 0.5, 0.1667, 0.5373], ["C", 0.6667, 0.5, 0.5373], ["C", 0.8333, 0.8333, 0.5373], ["C", 0.6667, 1.0, 0.5373], ["C", 0.8333, 0.3333, 0.5373], ["C", 0.0, 0.6667, 0.5373], ["C", 0.0, 0.1667, 0.5373], ["Si", 0.1667, 0.5, 0.4954], ["Si", 0.3333, 0.8333, 0.4954], ["Si", 0.1667, 1.0, 0.4954], ["Si", 0.3333, 0.3333, 0.4954], ["Si", 0.5, 0.6667, 0.4954], ["Si", 0.5, 0.1667, 0.4954], ["Si", 0.6667, 0.5, 0.4954], ["Si", 0.8333, 0.8333, 0.4954], ["Si", 0.6667, 1.0, 0.4954], ["Si", 0.8333, 0.3333, 0.4954], ["Si", 0.0, 0.6667, 0.4954], ["Si", 0.0, 0.1667, 0.4954], ["C", 0.1667, 0.6667, 0.4814], ["C", 0.3333, 0.0, 0.4814], ["C", 0.1667, 0.1667, 0.4814], ["C", 0.3333, 0.5, 0.4814], ["C", 0.5, 0.8333, 0.4814], ["C", 0.5, 0.3333, 0.4814], ["C", 0.6667, 0.6667, 0.4814], ["C", 0.8333, 0.0, 0.4814], ["C", 0.6667, 0.1667, 0.4814], ["C", 0.8333, 0.5, 0.4814], ["C", 0.0, 0.8333, 0.4814], ["C", 0.0, 0.3333, 0.4814], ["Si", 0.1667, 0.6667, 0.4396], ["Si", 0.3333, 0.0, 0.4396], ["Si", 0.1667, 0.1667, 0.4396], ["Si", 0.3333, 0.5, 0.4396], ["Si", 0.5, 0.8333, 0.4396], ["Si", 0.5, 0.3333, 0.4396], ["Si", 0.6667, 0.6667, 0.4396], ["Si", 0.8333, 0.0, 0.4396], ["Si", 0.6667, 0.1667, 0.4396], ["Si", 0.8333, 0.5, 0.4396], ["Si", 0.0, 0.8333, 0.4396], ["Si", 0.0, 0.3333, 0.4396], ["C", 1.0, 0.5, 0.4258], ["C", 0.1667, 0.8333, 0.4258], ["C", 0.0, 0.0, 0.4258], ["C", 0.1667, 0.3333, 0.4258], ["C", 0.3333, 0.6667, 0.4258], ["C", 0.3333, 0.1667, 0.4258], ["C", 0.5, 0.5, 0.4258], ["C", 0.6667, 0.8333, 0.4258], ["C", 0.5, 1.0, 0.4258], ["C", 0.6667, 0.3333, 0.4258], ["C", 0.8333, 0.6667, 0.4258], ["C", 0.8333, 0.1667, 0.4258], ["Si", 1.0, 0.5, 0.3838], ["Si", 0.1667, 0.8333, 0.3838], ["Si", 0.0, 0.0, 0.3838], ["Si", 0.1667, 0.3333, 0.3838], ["Si", 0.3333, 0.6667, 0.3838], ["Si", 0.3333, 0.1667, 0.3838], ["Si", 0.5, 0.5, 0.3838], ["Si", 0.6667, 0.8333, 0.3838], ["Si", 0.5, 1.0, 0.3838], ["Si", 0.6667, 0.3333, 0.3838], ["Si", 0.8333, 0.6667, 0.3838], ["Si", 0.8333, 0.1667, 0.3838], ["C", 0.1667, 0.6667, 0.3699], ["C", 0.3333, 0.0, 0.3699], ["C", 0.1667, 0.1667, 0.3699], ["C", 0.3333, 0.5, 0.3699], ["C", 0.5, 0.8333, 0.3699], ["C", 0.5, 0.3333, 0.3699], ["C", 0.6667, 0.6667, 0.3699], ["C", 0.8333, 0.0, 0.3699], ["C", 0.6667, 0.1667, 0.3699], ["C", 0.8333, 0.5, 0.3699], ["C", 0.0, 0.8333, 0.3699], ["C", 0.0, 0.3333, 0.3699], ["H", 0.1667, 0.6667, 0.3462], ["H", 0.3333, 0.0, 0.3462], ["H", 0.1667, 0.1667, 0.3462], ["H", 0.3333, 0.5, 0.3462], ["H", 0.5, 0.8333, 0.3462], ["H", 0.5, 0.3333, 0.3462], ["H", 0.6667, 0.6667, 0.3462], ["H", 0.8333, 0.0, 0.3462], ["H", 0.6667, 0.1667, 0.3462], ["H", 0.8333, 0.5, 0.3462], ["H", 0.0, 0.8333, 0.3462], ["H", 0.0, 0.3333, 0.3462], ["Si", 0.0038, 0.5007, 0.9988], ["Si", 0.1703, 0.8356, 0.9985], ["Si", 0.0027, 0.0013, 0.9997], ["Si", 0.1669, 0.3335, 0.9984], ["Si", 0.3351, 0.6686, 0.9998], ["Si", 0.3352, 0.1686, 0.9994], ["Si", 0.502, 0.4999, 0.0019], ["Si", 0.6702, 0.8362, 0.0005], ["Si", 0.5026, 0.0046, 0.999], ["Si", 0.6689, 0.3344, 0.001], ["Si", 0.8372, 0.6675, 0.9991], ["Si", 0.8349, 0.1681, 0.0001], ["C", 0.1683, 0.6686, 0.0132], ["C", 0.3346, 0.0016, 0.0132], ["C", 0.1691, 0.1684, 0.0134], ["C", 0.3339, 0.5005, 0.0136], ["C", 0.5018, 0.8363, 0.0135], ["C", 0.5013, 0.3328, 0.0143], ["C", 0.6697, 0.6678, 0.014], ["C", 0.8366, 0.0024, 0.014], ["C", 0.6687, 0.168, 0.0141], ["C", 0.8365, 0.5007, 0.0136], ["C", 0.0033, 0.8346, 0.0133], ["C", 0.002, 0.3346, 0.0135], ["Si", 0.1667, 0.6671, 0.0553], ["Si", 0.3332, 0.0, 0.0553], ["Si", 0.1671, 0.167, 0.0554], ["Si", 0.3329, 0.4999, 0.0556], ["Si", 0.5001, 0.834, 0.0554], ["Si", 0.5, 0.3329, 0.0561], ["Si", 0.6675, 0.667, 0.0558], ["Si", 0.834, 0.0006, 0.0557], ["Si", 0.667, 0.1667, 0.0558], ["Si", 0.8342, 0.5002, 0.0555], ["Si", 0.0008, 0.8335, 0.0553], ["Si", 0.0004, 0.3337, 0.0554], ["C", 0.1667, 0.5, 0.0696], ["C", 0.3333, 0.8333, 0.0696], ["C", 0.1667, 1.0, 0.0696], ["C", 0.3333, 0.3333, 0.0696], ["C", 0.5, 0.6667, 0.0696], ["C", 0.5, 0.1667, 0.0696], ["C", 0.6667, 0.5, 0.0696], ["C", 0.8333, 0.8333, 0.0696], ["C", 0.6667, 1.0, 0.0696], ["C", 0.8333, 0.3333, 0.0696], ["C", 0.0, 0.6667, 0.0696], ["C", 0.0, 0.1667, 0.0696], ["Si", 0.1667, 0.5, 0.1115], ["Si", 0.3333, 0.8333, 0.1115], ["Si", 0.1667, 1.0, 0.1115], ["Si", 0.3333, 0.3333, 0.1115], ["Si", 0.5, 0.6667, 0.1115], ["Si", 0.5, 0.1667, 0.1115], ["Si", 0.6667, 0.5, 0.1115], ["Si", 0.8333, 0.8333, 0.1115], ["Si", 0.6667, 1.0, 0.1115], ["Si", 0.8333, 0.3333, 0.1115], ["Si", 0.0, 0.6667, 0.1115], ["Si", 0.0, 0.1667, 0.1115], ["C", 0.1667, 0.6667, 0.1255], ["C", 0.3333, 0.0, 0.1255], ["C", 0.1667, 0.1667, 0.1255], ["C", 0.3333, 0.5, 0.1255], ["C", 0.5, 0.8333, 0.1255], ["C", 0.5, 0.3333, 0.1255], ["C", 0.6667, 0.6667, 0.1255], ["C", 0.8333, 0.0, 0.1255], ["C", 0.6667, 0.1667, 0.1255], ["C", 0.8333, 0.5, 0.1255], ["C", 0.0, 0.8333, 0.1255], ["C", 0.0, 0.3333, 0.1255], ["Si", 0.1667, 0.6667, 0.1673], ["Si", 0.3333, 0.0, 0.1673], ["Si", 0.1667, 0.1667, 0.1673], ["Si", 0.3333, 0.5, 0.1673], ["Si", 0.5, 0.8333, 0.1673], ["Si", 0.5, 0.3333, 0.1673], ["Si", 0.6667, 0.6667, 0.1673], ["Si", 0.8333, 0.0, 0.1673], ["Si", 0.6667, 0.1667, 0.1673], ["Si", 0.8333, 0.5, 0.1673], ["Si", 0.0, 0.8333, 0.1673], ["Si", 0.0, 0.3333, 0.1673], ["C", 1.0, 0.5, 0.1811], ["C", 0.1667, 0.8333, 0.1811], ["C", 0.0, 0.0, 0.1811], ["C", 0.1667, 0.3333, 0.1811], ["C", 0.3333, 0.6667, 0.1811], ["C", 0.3333, 0.1667, 0.1811], ["C", 0.5, 0.5, 0.1811], ["C", 0.6667, 0.8333, 0.1811], ["C", 0.5, 1.0, 0.1811], ["C", 0.6667, 0.3333, 0.1811], ["C", 0.8333, 0.6667, 0.1811], ["C", 0.8333, 0.1667, 0.1811], ["Si", 1.0, 0.5, 0.223], ["Si", 0.1667, 0.8333, 0.223], ["Si", 0.0, 0.0, 0.223], ["Si", 0.1667, 0.3333, 0.223], ["Si", 0.3333, 0.6667, 0.223], ["Si", 0.3333, 0.1667, 0.223], ["Si", 0.5, 0.5, 0.223], ["Si", 0.6667, 0.8333, 0.223], ["Si", 0.5, 1.0, 0.223], ["Si", 0.6667, 0.3333, 0.223], ["Si", 0.8333, 0.6667, 0.223], ["Si", 0.8333, 0.1667, 0.223], ["C", 0.1667, 0.6667, 0.237], ["C", 0.3333, 0.0, 0.237], ["C", 0.1667, 0.1667, 0.237], ["C", 0.3333, 0.5, 0.237], ["C", 0.5, 0.8333, 0.237], ["C", 0.5, 0.3333, 0.237], ["C", 0.6667, 0.6667, 0.237], ["C", 0.8333, 0.0, 0.237], ["C", 0.6667, 0.1667, 0.237], ["C", 0.8333, 0.5, 0.237], ["C", 0.0, 0.8333, 0.237], ["C", 0.0, 0.3333, 0.237], ["H", 0.1667, 0.6667, 0.2607], ["H", 0.3333, 0.0, 0.2607], ["H", 0.1667, 0.1667, 0.2607], ["H", 0.3333, 0.5, 0.2607], ["H", 0.5, 0.8333, 0.2607], ["H", 0.5, 0.3333, 0.2607], ["H", 0.6667, 0.6667, 0.2607], ["H", 0.8333, 0.0, 0.2607], ["H", 0.6667, 0.1667, 0.2607], ["H", 0.8333, 0.5, 0.2607], ["H", 0.0, 0.8333, 0.2607], ["H", 0.0, 0.3333, 0.2607], ["O", 0.5161, 0.1948, 0.917], ["Mg", 0.2319, 0.4389, 0.7801], ["O", 0.6639, 0.0414, 0.7478], ["Mg", 0.0048, 0.3264, 0.9364], ["O", 0.5455, 0.2076, 0.8515], ["O", 0.3059, 0.5005, 0.6902], ["O", 0.3601, 0.6183, 0.8422], ["O", 0.6575, 0.9085, 0.8628], ["O", 0.162, 0.6528, 0.6971], ["O", 0.4644, 0.9114, 0.82], ["O", 0.9975, 0.4979, 0.6428], ["O", 0.8486, 0.8545, 0.9121], ["O", 0.9875, 0.0809, 0.8485], ["O", 0.7635, 0.4163, 0.8089], ["Mg", 0.3402, 0.0033, 0.9342], ["O", 0.8776, 0.5654, 0.7523], ["O", 0.3643, 0.8549, 0.9064], ["Mg", 0.0844, 0.5932, 0.7537], ["O", 0.5034, 0.5037, 0.6435], ["Mg", 0.6274, 0.0187, 0.7897], ["O", 0.672, 0.8345, 0.9646], ["O", 0.3133, 0.0127, 0.6917], ["O", 0.519, 0.6928, 0.9058], ["O", 0.0032, 0.0002, 0.9634], ["O", 0.9645, 0.8018, 0.8053], ["Ti", 0.7199, 0.4912, 0.7773], ["Mg", 0.5071, 0.6676, 0.9481], ["O", 0.9348, 0.8073, 0.8642], ["O", 0.2216, 0.0331, 0.8445], ["Ti", 0.194, 0.3679, 0.7205], ["O", 0.8401, 0.1935, 0.6431], ["O", 0.8294, 0.1658, 0.9635], ["Mg", 0.4904, 0.1564, 0.6672], ["Ti", 0.0462, 0.561, 0.883], ["O", 0.6971, 0.6636, 0.6938], ["O", 0.6657, 0.3366, 0.9641], ["Ti", 0.1638, 0.9742, 0.6683], ["O", 0.8259, 0.3245, 0.9196], ["O", 0.1639, 0.5076, 0.9012], ["Mg", 0.3766, 0.2616, 0.7729], ["O", 0.5029, 0.4961, 0.9651], ["O", 0.6797, 0.3414, 0.6426], ["O", 0.6576, 0.8223, 0.6442], ["O", 0.6687, 0.0183, 0.9173], ["Ti", 0.668, 0.017, 0.7098], ["O", 0.1585, 0.8435, 0.6422], ["Ti", 0.7979, 0.0159, 0.8374], ["Mg", 0.1892, 0.673, 0.9388], ["Mg", 0.1636, 0.1567, 0.8215], ["O", 0.3171, 0.375, 0.7469], ["O", 0.813, 0.6621, 0.6423], ["Mg", 0.3063, 0.8461, 0.7116], ["O", 0.5389, 0.5105, 0.8633], ["O", 0.4968, 0.8555, 0.7011], ["O", 0.5147, 0.3453, 0.687], ["O", 0.6769, 0.1931, 0.6941], ["O", 0.3381, 0.6678, 0.9635], ["O", 0.0009, 0.1452, 0.9121], ["Mg", 0.8379, 0.5039, 0.9391], ["Ti", 0.6688, 0.1789, 0.9357], ["Ti", 0.0745, 0.8333, 0.8394], ["O", 0.1774, 0.8387, 0.9613], ["Ti", 0.8374, 0.3417, 0.6702], ["Mg", 0.9897, 0.0098, 0.7209], ["O", 0.6421, 0.5996, 0.7916], ["Ti", 0.1065, 0.8908, 0.7738], ["Ti", 0.6669, 0.5174, 0.6701], ["O", 0.8498, 0.666, 0.9633], ["O", 0.8309, 0.0084, 0.6967], ["O", 0.1648, 0.3322, 0.643], ["O", 0.5784, 0.3547, 0.7553], ["O", 0.0038, 0.8711, 0.6919], ["Mg", 0.9991, 0.8289, 0.9396], ["Mg", 0.701, 0.668, 0.8899], ["O", 0.3101, 0.3511, 0.8076], ["Ti", 0.0007, 0.9966, 0.8907], ["Mg", 0.8268, 0.9928, 0.9407], ["Mg", 0.4822, 0.5302, 0.8242], ["O", 0.0017, 0.0078, 0.6437], ["O", 0.1568, 0.3241, 0.9624], ["Mg", 0.5166, 0.3317, 0.8812], ["O", 0.0943, 0.4145, 0.7468], ["O", 0.0004, 0.3566, 0.6877], ["Mg", 0.3352, 0.3399, 0.6676], ["O", 0.8854, 0.42, 0.8635], ["O", 0.2251, 0.6158, 0.7891], ["Ti", 0.293, 0.7201, 0.8224], ["O", 0.5064, 0.0267, 0.9631], ["O", 0.1373, 0.1917, 0.6996], ["O", 0.1755, 0.0821, 0.7778], ["O", 0.7633, 0.1602, 0.8226], ["Mg", 0.3637, 0.5161, 0.8846], ["O", 0.1488, 0.0005, 0.9118], ["O", 0.3204, 0.6589, 0.6435], ["Ti", 0.7388, 0.3027, 0.8394], ["Mg", 0.8973, 0.6984, 0.7188], ["Ti", 0.5052, 0.3588, 0.938], ["Mg", 0.491, 0.7068, 0.6721], ["Mg", 0.9909, 0.1728, 0.6675], ["O", 0.0111, 0.6507, 0.9126], ["Mg", 0.6433, 0.3337, 0.7178], ["O", 0.808, 0.4822, 0.6911], ["O", 0.9306, 0.8569, 0.7504], ["O", 0.455, 0.1418, 0.7935], ["Ti", 0.1619, 0.5381, 0.6704], ["Ti", 0.395, 0.0439, 0.825], ["O", 0.4997, 0.0151, 0.6426], ["Mg", 0.8259, 0.841, 0.6675], ["O", 0.3161, 0.1607, 0.6437], ["O", 0.7469, 0.9274, 0.8021], ["O", 0.3675, 0.3426, 0.9114], ["O", 0.1396, 0.6971, 0.8511], ["Mg", 0.7992, 0.7988, 0.7849], ["O", 0.1701, 0.8092, 0.7458], ["O", 0.2217, 0.8658, 0.8061], ["O", 0.6589, 0.4863, 0.9148], ["Mg", 0.1746, 0.1767, 0.9384], ["O", 0.3403, 0.1785, 0.9625], ["O", 0.0115, 0.5016, 0.9623], ["Ti", 0.533, 0.8685, 0.8962]]}, "structure_after_r2scan": {"lattice_angstrom": [[9.228, 5.328, 0.0], [-9.228, 5.328, 0.0], [0.0, 0.0, 45.156]], "sites_fractional": [["Si", 0.9983, 0.4994, 0.6062], ["Si", 0.1647, 0.8342, 0.6062], ["Si", 0.9982, 0.0006, 0.6069], ["Si", 0.1648, 0.3328, 0.607], ["Si", 0.3304, 0.6656, 0.6073], ["Si", 0.3285, 0.1634, 0.6067], ["Si", 0.5003, 0.5015, 0.6068], ["Si", 0.6622, 0.8309, 0.6082], ["Si", 0.4981, 0.0002, 0.608], ["Si", 0.6673, 0.3323, 0.6061], ["Si", 0.8292, 0.6649, 0.6063], ["Si", 0.8304, 0.1685, 0.6067], ["C", 0.1648, 0.6666, 0.5935], ["C", 0.3312, 0.9996, 0.5927], ["C", 0.1644, 0.1663, 0.5929], ["C", 0.3323, 0.4997, 0.5935], ["C", 0.4971, 0.8321, 0.5939], ["C", 0.4982, 0.3321, 0.5939], ["C", 0.6645, 0.6666, 0.5926], ["C", 0.8304, 0.9998, 0.5942], ["C", 0.6651, 0.1661, 0.5925], ["C", 0.8327, 0.5001, 0.5928], ["C", 0.9968, 0.8329, 0.5932], ["C", 0.9992, 0.3336, 0.5928], ["Si", 0.1665, 0.6667, 0.5512], ["Si", 0.3331, 0.0, 0.5512], ["Si", 0.1661, 0.1664, 0.5511], ["Si", 0.3334, 0.5001, 0.5514], ["Si", 0.4995, 0.8329, 0.5517], ["Si", 0.4995, 0.3328, 0.5514], ["Si", 0.666, 0.6667, 0.5511], ["Si", 0.8325, 0.9998, 0.5517], ["Si", 0.6664, 0.1664, 0.5511], ["Si", 0.8333, 0.4999, 0.551], ["Si", 0.9993, 0.8334, 0.5512], ["Si", 0.9998, 0.3332, 0.5511], ["C", 0.1667, 0.5, 0.5373], ["C", 0.3333, 0.8333, 0.5373], ["C", 0.1667, 1.0, 0.5373], ["C", 0.3333, 0.3333, 0.5373], ["C", 0.5, 0.6667, 0.5373], ["C", 0.5, 0.1667, 0.5373], ["C", 0.6667, 0.5, 0.5373], ["C", 0.8333, 0.8333, 0.5373], ["C", 0.6667, 1.0, 0.5373], ["C", 0.8333, 0.3333, 0.5373], ["C", 0.0, 0.6667, 0.5373], ["C", 0.0, 0.1667, 0.5373], ["Si", 0.1667, 0.5, 0.4954], ["Si", 0.3333, 0.8333, 0.4954], ["Si", 0.1667, 1.0, 0.4954], ["Si", 0.3333, 0.3333, 0.4954], ["Si", 0.5, 0.6667, 0.4954], ["Si", 0.5, 0.1667, 0.4954], ["Si", 0.6667, 0.5, 0.4954], ["Si", 0.8333, 0.8333, 0.4954], ["Si", 0.6667, 1.0, 0.4954], ["Si", 0.8333, 0.3333, 0.4954], ["Si", 0.0, 0.6667, 0.4954], ["Si", 0.0, 0.1667, 0.4954], ["C", 0.1667, 0.6667, 0.4814], ["C", 0.3333, 0.0, 0.4814], ["C", 0.1667, 0.1667, 0.4814], ["C", 0.3333, 0.5, 0.4814], ["C", 0.5, 0.8333, 0.4814], ["C", 0.5, 0.3333, 0.4814], ["C", 0.6667, 0.6667, 0.4814], ["C", 0.8333, 0.0, 0.4814], ["C", 0.6667, 0.1667, 0.4814], ["C", 0.8333, 0.5, 0.4814], ["C", 0.0, 0.8333, 0.4814], ["C", 0.0, 0.3333, 0.4814], ["Si", 0.1667, 0.6667, 0.4396], ["Si", 0.3333, 0.0, 0.4396], ["Si", 0.1667, 0.1667, 0.4396], ["Si", 0.3333, 0.5, 0.4396], ["Si", 0.5, 0.8333, 0.4396], ["Si", 0.5, 0.3333, 0.4396], ["Si", 0.6667, 0.6667, 0.4396], ["Si", 0.8333, 0.0, 0.4396], ["Si", 0.6667, 0.1667, 0.4396], ["Si", 0.8333, 0.5, 0.4396], ["Si", 0.0, 0.8333, 0.4396], ["Si", 0.0, 0.3333, 0.4396], ["C", 1.0, 0.5, 0.4258], ["C", 0.1667, 0.8333, 0.4258], ["C", 0.0, 0.0, 0.4258], ["C", 0.1667, 0.3333, 0.4258], ["C", 0.3333, 0.6667, 0.4258], ["C", 0.3333, 0.1667, 0.4258], ["C", 0.5, 0.5, 0.4258], ["C", 0.6667, 0.8333, 0.4258], ["C", 0.5, 1.0, 0.4258], ["C", 0.6667, 0.3333, 0.4258], ["C", 0.8333, 0.6667, 0.4258], ["C", 0.8333, 0.1667, 0.4258], ["Si", 1.0, 0.5, 0.3838], ["Si", 0.1667, 0.8333, 0.3838], ["Si", 0.0, 0.0, 0.3838], ["Si", 0.1667, 0.3333, 0.3838], ["Si", 0.3333, 0.6667, 0.3838], ["Si", 0.3333, 0.1667, 0.3838], ["Si", 0.5, 0.5, 0.3838], ["Si", 0.6667, 0.8333, 0.3838], ["Si", 0.5, 1.0, 0.3838], ["Si", 0.6667, 0.3333, 0.3838], ["Si", 0.8333, 0.6667, 0.3838], ["Si", 0.8333, 0.1667, 0.3838], ["C", 0.1667, 0.6667, 0.3699], ["C", 0.3333, 0.0, 0.3699], ["C", 0.1667, 0.1667, 0.3699], ["C", 0.3333, 0.5, 0.3699], ["C", 0.5, 0.8333, 0.3699], ["C", 0.5, 0.3333, 0.3699], ["C", 0.6667, 0.6667, 0.3699], ["C", 0.8333, 0.0, 0.3699], ["C", 0.6667, 0.1667, 0.3699], ["C", 0.8333, 0.5, 0.3699], ["C", 0.0, 0.8333, 0.3699], ["C", 0.0, 0.3333, 0.3699], ["H", 0.1667, 0.6667, 0.3462], ["H", 0.3333, 0.0, 0.3462], ["H", 0.1667, 0.1667, 0.3462], ["H", 0.3333, 0.5, 0.3462], ["H", 0.5, 0.8333, 0.3462], ["H", 0.5, 0.3333, 0.3462], ["H", 0.6667, 0.6667, 0.3462], ["H", 0.8333, 0.0, 0.3462], ["H", 0.6667, 0.1667, 0.3462], ["H", 0.8333, 0.5, 0.3462], ["H", 0.0, 0.8333, 0.3462], ["H", 0.0, 0.3333, 0.3462], ["Si", 0.003, 0.4992, 0.9993], ["Si", 0.1698, 0.834, 0.9988], ["Si", 0.0019, 0.9996, 0.9999], ["Si", 0.1659, 0.3315, 0.9987], ["Si", 0.3343, 0.667, 0.9999], ["Si", 0.3345, 0.167, 0.9997], ["Si", 0.5013, 0.4982, 0.0019], ["Si", 0.6694, 0.8344, 0.0006], ["Si", 0.5024, 0.003, 0.9993], ["Si", 0.668, 0.3329, 0.0012], ["Si", 0.8366, 0.6661, 0.9994], ["Si", 0.8338, 0.1661, 0.0003], ["C", 0.1678, 0.6672, 0.0133], ["C", 0.3343, 0.0003, 0.0132], ["C", 0.1685, 0.1669, 0.0135], ["C", 0.3333, 0.499, 0.0136], ["C", 0.5013, 0.8349, 0.0135], ["C", 0.5007, 0.3317, 0.0144], ["C", 0.669, 0.6662, 0.014], ["C", 0.8358, 0.0007, 0.014], ["C", 0.6683, 0.1669, 0.0142], ["C", 0.8356, 0.4993, 0.0137], ["C", 0.0028, 0.8334, 0.0134], ["C", 0.0011, 0.3329, 0.0136], ["Si", 0.1667, 0.6669, 0.0554], ["Si", 0.3331, 0.9997, 0.0553], ["Si", 0.1669, 0.1667, 0.0554], ["Si", 0.3328, 0.4996, 0.0555], ["Si", 0.5, 0.8338, 0.0554], ["Si", 0.4998, 0.3326, 0.0561], ["Si", 0.6673, 0.6667, 0.0557], ["Si", 0.8338, 0.0002, 0.0557], ["Si", 0.667, 0.1665, 0.0558], ["Si", 0.834, 0.4998, 0.0556], ["Si", 0.0007, 0.8333, 0.0554], ["Si", 0.0001, 0.3332, 0.0554], ["C", 0.1667, 0.5, 0.0696], ["C", 0.3333, 0.8333, 0.0696], ["C", 0.1667, 1.0, 0.0696], ["C", 0.3333, 0.3333, 0.0696], ["C", 0.5, 0.6667, 0.0696], ["C", 0.5, 0.1667, 0.0696], ["C", 0.6667, 0.5, 0.0696], ["C", 0.8333, 0.8333, 0.0696], ["C", 0.6667, 1.0, 0.0696], ["C", 0.8333, 0.3333, 0.0696], ["C", 0.0, 0.6667, 0.0696], ["C", 0.0, 0.1667, 0.0696], ["Si", 0.1667, 0.5, 0.1115], ["Si", 0.3333, 0.8333, 0.1115], ["Si", 0.1667, 1.0, 0.1115], ["Si", 0.3333, 0.3333, 0.1115], ["Si", 0.5, 0.6667, 0.1115], ["Si", 0.5, 0.1667, 0.1115], ["Si", 0.6667, 0.5, 0.1115], ["Si", 0.8333, 0.8333, 0.1115], ["Si", 0.6667, 1.0, 0.1115], ["Si", 0.8333, 0.3333, 0.1115], ["Si", 0.0, 0.6667, 0.1115], ["Si", 0.0, 0.1667, 0.1115], ["C", 0.1667, 0.6667, 0.1255], ["C", 0.3333, 0.0, 0.1255], ["C", 0.1667, 0.1667, 0.1255], ["C", 0.3333, 0.5, 0.1255], ["C", 0.5, 0.8333, 0.1255], ["C", 0.5, 0.3333, 0.1255], ["C", 0.6667, 0.6667, 0.1255], ["C", 0.8333, 0.0, 0.1255], ["C", 0.6667, 0.1667, 0.1255], ["C", 0.8333, 0.5, 0.1255], ["C", 0.0, 0.8333, 0.1255], ["C", 0.0, 0.3333, 0.1255], ["Si", 0.1667, 0.6667, 0.1673], ["Si", 0.3333, 0.0, 0.1673], ["Si", 0.1667, 0.1667, 0.1673], ["Si", 0.3333, 0.5, 0.1673], ["Si", 0.5, 0.8333, 0.1673], ["Si", 0.5, 0.3333, 0.1673], ["Si", 0.6667, 0.6667, 0.1673], ["Si", 0.8333, 0.0, 0.1673], ["Si", 0.6667, 0.1667, 0.1673], ["Si", 0.8333, 0.5, 0.1673], ["Si", 0.0, 0.8333, 0.1673], ["Si", 0.0, 0.3333, 0.1673], ["C", 1.0, 0.5, 0.1811], ["C", 0.1667, 0.8333, 0.1811], ["C", 0.0, 0.0, 0.1811], ["C", 0.1667, 0.3333, 0.1811], ["C", 0.3333, 0.6667, 0.1811], ["C", 0.3333, 0.1667, 0.1811], ["C", 0.5, 0.5, 0.1811], ["C", 0.6667, 0.8333, 0.1811], ["C", 0.5, 1.0, 0.1811], ["C", 0.6667, 0.3333, 0.1811], ["C", 0.8333, 0.6667, 0.1811], ["C", 0.8333, 0.1667, 0.1811], ["Si", 1.0, 0.5, 0.223], ["Si", 0.1667, 0.8333, 0.223], ["Si", 0.0, 0.0, 0.223], ["Si", 0.1667, 0.3333, 0.223], ["Si", 0.3333, 0.6667, 0.223], ["Si", 0.3333, 0.1667, 0.223], ["Si", 0.5, 0.5, 0.223], ["Si", 0.6667, 0.8333, 0.223], ["Si", 0.5, 1.0, 0.223], ["Si", 0.6667, 0.3333, 0.223], ["Si", 0.8333, 0.6667, 0.223], ["Si", 0.8333, 0.1667, 0.223], ["C", 0.1667, 0.6667, 0.237], ["C", 0.3333, 0.0, 0.237], ["C", 0.1667, 0.1667, 0.237], ["C", 0.3333, 0.5, 0.237], ["C", 0.5, 0.8333, 0.237], ["C", 0.5, 0.3333, 0.237], ["C", 0.6667, 0.6667, 0.237], ["C", 0.8333, 0.0, 0.237], ["C", 0.6667, 0.1667, 0.237], ["C", 0.8333, 0.5, 0.237], ["C", 0.0, 0.8333, 0.237], ["C", 0.0, 0.3333, 0.237], ["H", 0.1667, 0.6667, 0.2607], ["H", 0.3333, 0.0, 0.2607], ["H", 0.1667, 0.1667, 0.2607], ["H", 0.3333, 0.5, 0.2607], ["H", 0.5, 0.8333, 0.2607], ["H", 0.5, 0.3333, 0.2607], ["H", 0.6667, 0.6667, 0.2607], ["H", 0.8333, 0.0, 0.2607], ["H", 0.6667, 0.1667, 0.2607], ["H", 0.8333, 0.5, 0.2607], ["H", 0.0, 0.8333, 0.2607], ["H", 0.0, 0.3333, 0.2607], ["O", 0.5153, 0.1897, 0.9171], ["Mg", 0.2421, 0.4275, 0.7799], ["O", 0.6612, 0.032, 0.7473], ["Mg", 0.0044, 0.3251, 0.937], ["O", 0.5403, 0.1992, 0.8509], ["O", 0.3085, 0.4902, 0.6908], ["O", 0.3532, 0.599, 0.8435], ["O", 0.6688, 0.8951, 0.8634], ["O", 0.1612, 0.6368, 0.6992], ["O", 0.4608, 0.8935, 0.8245], ["O", 0.9983, 0.4937, 0.6434], ["O", 0.8486, 0.8489, 0.9124], ["O", 0.9887, 0.0726, 0.8473], ["O", 0.7675, 0.4117, 0.8087], ["Mg", 0.3409, 0.9998, 0.9347], ["O", 0.8854, 0.5605, 0.7518], ["O", 0.3664, 0.8511, 0.9062], ["Mg", 0.0925, 0.5824, 0.7505], ["O", 0.5039, 0.5017, 0.6438], ["Mg", 0.6195, 0.0163, 0.7895], ["O", 0.6708, 0.8322, 0.9647], ["O", 0.3133, 0.0084, 0.6921], ["O", 0.5178, 0.688, 0.906], ["O", 0.0022, 0.9979, 0.9636], ["O", 0.9653, 0.7905, 0.8051], ["Ti", 0.7282, 0.4874, 0.7769], ["Mg", 0.5054, 0.6657, 0.9483], ["O", 0.9367, 0.8, 0.8641], ["O", 0.2224, 0.0182, 0.8439], ["Ti", 0.2015, 0.3547, 0.7208], ["O", 0.8388, 0.1876, 0.6432], ["O", 0.8274, 0.1619, 0.9636], ["Mg", 0.4908, 0.1518, 0.667], ["Ti", 0.0353, 0.546, 0.884], ["O", 0.6997, 0.6573, 0.6943], ["O", 0.6638, 0.3329, 0.9643], ["Ti", 0.1651, 0.9725, 0.6683], ["O", 0.8252, 0.3217, 0.9201], ["O", 0.1538, 0.4974, 0.903], ["Mg", 0.3859, 0.2465, 0.7735], ["O", 0.5015, 0.4932, 0.9651], ["O", 0.6793, 0.338, 0.6428], ["O", 0.6588, 0.8192, 0.6442], ["O", 0.6669, 0.0126, 0.9169], ["Ti", 0.6664, 0.0093, 0.7093], ["O", 0.1605, 0.8417, 0.6426], ["Ti", 0.7981, 0.0058, 0.8365], ["Mg", 0.1844, 0.6666, 0.9394], ["Mg", 0.1672, 0.1438, 0.8215], ["O", 0.3238, 0.3584, 0.7471], ["O", 0.8136, 0.658, 0.6425], ["Mg", 0.3071, 0.8382, 0.7105], ["O", 0.5427, 0.5045, 0.8636], ["O", 0.4962, 0.8457, 0.7008], ["O", 0.515, 0.3407, 0.6873], ["O", 0.6759, 0.186, 0.694], ["O", 0.3364, 0.6657, 0.9637], ["O", 0.9992, 0.1396, 0.9118], ["Mg", 0.8352, 0.5001, 0.9399], ["Ti", 0.6676, 0.174, 0.9361], ["Ti", 0.073, 0.8188, 0.8395], ["O", 0.1767, 0.8359, 0.9615], ["Ti", 0.8367, 0.3354, 0.6696], ["Mg", 0.9867, 0.9977, 0.7202], ["O", 0.647, 0.5924, 0.7912], ["Ti", 0.1096, 0.8768, 0.7737], ["Ti", 0.668, 0.5123, 0.6698], ["O", 0.8494, 0.6638, 0.9636], ["O", 0.83, 0.0009, 0.6968], ["O", 0.1645, 0.3304, 0.6435], ["O", 0.5855, 0.3438, 0.7563], ["O", 0.0044, 0.8629, 0.6918], ["Mg", 0.9981, 0.8268, 0.9403], ["Mg", 0.6992, 0.6636, 0.8901], ["O", 0.3188, 0.3383, 0.8078], ["Ti", 0.9991, 0.9906, 0.8907], ["Mg", 0.8258, 0.9889, 0.9408], ["Mg", 0.4876, 0.5206, 0.8244], ["O", 0.0015, 0.004, 0.6439], ["O", 0.155, 0.3203, 0.9627], ["Mg", 0.5188, 0.3247, 0.8816], ["O", 0.1015, 0.3997, 0.7471], ["O", 0.9978, 0.3472, 0.688], ["Mg", 0.3374, 0.3361, 0.6667], ["O", 0.8702, 0.4057, 0.8645], ["O", 0.2347, 0.604, 0.7889], ["Ti", 0.2882, 0.7016, 0.8233], ["O", 0.5074, 0.0247, 0.9633], ["O", 0.1369, 0.1795, 0.6994], ["O", 0.1878, 0.0689, 0.7795], ["O", 0.7596, 0.1499, 0.8233], ["Mg", 0.3666, 0.5085, 0.8847], ["O", 0.1475, 0.9963, 0.9119], ["O", 0.3178, 0.6523, 0.6441], ["Ti", 0.7326, 0.2923, 0.8389], ["Mg", 0.8953, 0.6866, 0.7176], ["Ti", 0.5037, 0.3553, 0.9383], ["Mg", 0.4916, 0.7003, 0.6712], ["Mg", 0.9901, 0.1671, 0.6673], ["O", 0.0078, 0.6451, 0.9126], ["Mg", 0.6436, 0.3266, 0.7177], ["O", 0.8081, 0.4764, 0.6916], ["O", 0.9365, 0.8497, 0.7504], ["O", 0.4734, 0.1143, 0.7925], ["Ti", 0.1606, 0.5256, 0.6708], ["Ti", 0.3939, 0.0251, 0.8249], ["O", 0.4991, 0.0097, 0.6429], ["Mg", 0.8264, 0.835, 0.667], ["O", 0.3169, 0.158, 0.6438], ["O", 0.7426, 0.919, 0.8011], ["O", 0.3653, 0.3376, 0.9113], ["O", 0.1312, 0.6766, 0.8513], ["Mg", 0.8019, 0.7933, 0.7846], ["O", 0.1804, 0.8013, 0.7463], ["O", 0.2226, 0.8478, 0.8064], ["O", 0.6579, 0.4826, 0.9154], ["Mg", 0.173, 0.173, 0.9386], ["O", 0.3395, 0.1755, 0.9626], ["O", 0.0095, 0.4993, 0.9627], ["Ti", 0.5332, 0.8633, 0.8955]]}, "definitions": "The barrier for holes is the channel's valence edge less the insulator's, and that for electrons is the insulator's conduction edge less the channel's. By our own rule, the glass's valence edge passes over one filled level for every 20 anions, which in oxides usually puts it 0.2 to 0.7 eV under the highest, and with nitrogen can put it further. Its conduction edge passes over up to as many empty levels that are spread over fewer than ten atoms.", "run_times": ["r²SCAN and HSE06 on the channel's crystal (8 atoms): 8 s on 16 vCPUs (Intel Xeon).", "melt, quench and vibrations of the glass with PET-MAD, 6 runs (120 atoms): 4,976 to 8,808 s each on 4 vCPUs (AMD EPYC).", "r²SCAN relaxation of the glass in the DFT code, 6 runs (120 atoms): 245 to 860 s each on 16 vCPUs (AMD EPYC, Intel Xeon).", "levels of the glass in the DFT code, once with HSE06 and twice with dielectric-dependent PBE0, 6 runs (120 atoms): 356 to 1,437 s each on 16 vCPUs (AMD EPYC, Intel Xeon).", "melt and quench of the insulator on the channel with PET-MAD, 10 runs (288 atoms): 766 to 1,817 s each on 16 vCPUs (AMD EPYC, Intel Xeon).", "r²SCAN relaxation of the stack in the DFT code, 10 runs (384 atoms): 194 to 613 s each on 16 vCPUs (AMD EPYC, Intel Xeon)."]}